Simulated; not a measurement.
{"formula": "MnTiGeO6", "space_group": "P4_2nm", "property": "magnetic ground state among collinear orders", "method": {"name": "r²SCAN+U (U = 1.7 eV on Mn and 1.4 eV on Ti)", "program": "dft", "known_error": "On oxides and halides with a U in our tests, it told rightly whether a magnet has a net moment or is an antiferromagnet in 158 of 184, missed measured ordered moments by 0.3 μB on average, and gave an order to 10 of 11 that really have none. Its competing phases and elements may have used one too. Put on one zero, their energies agreed within 0.13 meV per atom in nine of ten, but about one magnetic run in fifty ended in another state."}, "notes": ["The moments are spins alone, and a site's is that within a sphere whose radius is about 0.4 of its atom's shortest bond.", "In our tests on oxides, the gap in r²SCAN with a U missed measured ones by 0.5 eV on average, and was about as often too wide as too narrow."], "caution": "Some of these results are doubtful; see the notes after them.", "values": {"magnetic_order": "ferromagnetic", "kind_of_order_is_decided_in_this_method": false, "net_moment_μB_per_formula_unit": 3.0, "magnetisation_T": 0.4, "site_moments_μB": {"Mn": 2.6}, "list_of_orders": [{"order": "spins opposed in half of the Mn–Mn pairs at 4.47 Å and half at 5.39 Å", "energy_meV_per_magnetic_atom": -0.1}, {"order": "spins opposed in all of the Mn–Mn pairs at 4.47 Å and half at 5.39 Å", "energy_meV_per_magnetic_atom": -0.1}, {"order": "parallel spins", "energy_meV_per_magnetic_atom": 0}, {"order": "spins opposed in none of the Mn–Mn pairs at 4.47 Å and half at 5.39 Å", "energy_meV_per_magnetic_atom": 2.4}]}, "structure": {"cell": {"a": 4.473, "c": 8.73}, "sites": [["Mn", "2a", 0, 0, 0], ["Ti", "2a", 0, 0, 0.331], ["Ge", "2a", 0, 0, 0.6661], ["O", "4c", 0.1888, 0.1888, 0.832], ["O", "4c", 0.1971, 0.1971, 0.5041], ["O", "4c", 0.1981, 0.1981, 0.164]], "relaxed_in": "r²SCAN+U (U = 1.7 eV on Mn and 1.4 eV on Ti)", "starting_structure": "a calculated one from the Alexandria database"}, "ground_state": {"method": "r²SCAN+U", "program": "dft", "energy_above_hull_meV_per_atom": 22}, "notes_on_the_results": {"notes": ["By their coarse meshes of k-points, the list's energies can be several meV off.", "The magnetic order is undecided, since the lowest states are too close to rank with confidence. One of them has opposed spins and no net moment, and the values are for another.", "This is the lowest state found from eight collinear starts. The list's distances and energies, per Mn, are from rougher runs with fewer k-points, on the structure relaxed from parallel spins. With the full k-points, and relaxed only where that promised a gain, the best other state lies within 0.1 meV per Mn of it. The gap depends on the order: in r²SCAN+U and on the same k-points, another state, with opposed spins and no net moment, has a gap that is 0.47 eV wider. The list leaves out further states, from +5.0 up."]}}